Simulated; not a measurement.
{"formula": "MgAl2(PO4)3", "space_group": "Cc", "property": "electric field gradients and quadrupole couplings", "method": {"name": "r²SCAN", "program": "dft", "known_error": "In our tests on 74 crystals, none a known magnet or with a U, 83 quadrupole couplings lay typically 10% from the measured ones, but small ones can be far off, and in four salts with nearly degenerate d orbitals Fe's Mössbauer splittings were mostly 1.6 to 3 times too large."}, "notes": ["The gradients are for atoms at rest. Vzz is the tensor's principal value of largest size. A coupling is the size of eQVzz/h, for the isotope's tabulated quadrupole moment Q (Stone, IAEA, INDC(NDS)-0833, 2021). A site's number counts its element's sites in the structure's order.", "The gradients are those of the magnetic state, whose order, uneven filling of the orbitals or slight distortion can give a site a gradient or an asymmetry that the structure's symmetry forbids. Where it makes a site's atoms differ, the largest is given. An NQR line leaves out the hyperfine field of that order, which would split it.", "The remaining notes are on the crystal's structure and ground state.", "r²SCAN can give a metal moments that are too large, or that the real one lacks, and can choose the wrong order."], "caution": "The crystal's structure or ground state is in some doubt; see the notes after the results.", "values": {"sites": {"Mg": {"Vzz_1e21_V_per_m2": 1.46, "asymmetry": 0.74, "isotope": "25Mg", "quadrupole_coupling_size_MHz": 7.0, "highest_NQR_line_MHz": 1.93}, "Al1": {"Vzz_1e21_V_per_m2": -0.96, "asymmetry": 0.12, "Vzz_axis": "along c", "isotope": "27Al", "quadrupole_coupling_size_MHz": 3.41, "highest_NQR_line_MHz": 1.02}, "Al2": {"Vzz_1e21_V_per_m2": 0.69, "asymmetry": 0.72, "Vzz_axis": "at 33° to its shortest bond (to O)", "isotope": "27Al", "quadrupole_coupling_size_MHz": 2.43, "highest_NQR_line_MHz": 0.674}, "P1": {"Vzz_1e21_V_per_m2": -2.06, "asymmetry": 0.12}, "P2": {"Vzz_1e21_V_per_m2": 0.79, "asymmetry": 0.57}, "P3": {"Vzz_1e21_V_per_m2": -2.08, "asymmetry": 0.14}, "O1": {"Vzz_1e21_V_per_m2": 7.69, "asymmetry": 0.56, "isotope": "17O", "quadrupole_coupling_size_MHz": 4.76, "highest_NQR_line_MHz": 1.35}, "O2": {"Vzz_1e21_V_per_m2": 10.4, "asymmetry": 0.16, "isotope": "17O", "quadrupole_coupling_size_MHz": 6.43, "highest_NQR_line_MHz": 1.92}, "O3": {"Vzz_1e21_V_per_m2": -9.42, "asymmetry": 0.26, "isotope": "17O", "quadrupole_coupling_size_MHz": 5.83, "highest_NQR_line_MHz": 1.73}, "O4": {"Vzz_1e21_V_per_m2": 10.5, "asymmetry": 0.12, "isotope": "17O", "quadrupole_coupling_size_MHz": 6.51, "highest_NQR_line_MHz": 1.95}, "O5": {"Vzz_1e21_V_per_m2": -9.22, "asymmetry": 0.23, "isotope": "17O", "quadrupole_coupling_size_MHz": 5.71, "highest_NQR_line_MHz": 1.69}, "O6": {"Vzz_1e21_V_per_m2": 10.7, "asymmetry": 0.06, "isotope": "17O", "quadrupole_coupling_size_MHz": 6.61, "highest_NQR_line_MHz": 1.98}, "O7": {"Vzz_1e21_V_per_m2": 10.4, "asymmetry": 0.27, "isotope": "17O", "quadrupole_coupling_size_MHz": 6.42, "highest_NQR_line_MHz": 1.9}, "O8": {"Vzz_1e21_V_per_m2": 10.8, "asymmetry": 0.02, "isotope": "17O", "quadrupole_coupling_size_MHz": 6.67, "highest_NQR_line_MHz": 2.0}, "O9": {"Vzz_1e21_V_per_m2": 9.73, "asymmetry": 0.26, "isotope": "17O", "quadrupole_coupling_size_MHz": 6.02, "highest_NQR_line_MHz": 1.78}, "O10": {"Vzz_1e21_V_per_m2": 10.5, "asymmetry": 0.19, "isotope": "17O", "quadrupole_coupling_size_MHz": 6.52, "highest_NQR_line_MHz": 1.94}, "O11": {"Vzz_1e21_V_per_m2": 8.24, "asymmetry": 0.31, "isotope": "17O", "quadrupole_coupling_size_MHz": 5.1, "highest_NQR_line_MHz": 1.5}, "O12": {"Vzz_1e21_V_per_m2": 9.97, "asymmetry": 0.3, "isotope": "17O", "quadrupole_coupling_size_MHz": 6.17, "highest_NQR_line_MHz": 1.82}}}, "structure": {"cell": {"a": 13.205, "b": 12.826, "c": 8.926, "beta": 91.2}, "sites": [["Mg", "4a", -0.0016, 0.1245, -0.0069], ["Al", "4a", 0.1228, 0.4876, 0.7376], ["Al", "4a", 0.2625, 0.1258, 0.4828], ["P", "4a", 0.0016, 0.3788, -0.0028], ["P", "4a", 0.1451, 0.0174, 0.7383], ["P", "4a", 0.2475, 0.376, 0.4782], ["O", "4a", 0.0157, 0.2671, 0.0462], ["O", "4a", 0.0306, 0.4536, 0.1246], ["O", "4a", 0.0703, 0.0351, 0.1314], ["O", "4a", 0.065, 0.4021, 0.8598], ["O", "4a", 0.0827, 0.0977, 0.8218], ["O", "4a", 0.1881, 0.4192, 0.3427], ["O", "4a", 0.1925, 0.0626, 0.3441], ["O", "4a", 0.204, 0.4191, 0.6233], ["O", "4a", 0.2299, 0.0713, 0.6541], ["O", "4a", 0.2337, 0.2572, 0.4787], ["O", "4a", 0.3582, 0.4034, 0.4681], ["O", "4a", 0.3898, 0.1027, 0.4542]], "relaxed_in": "r²SCAN", "starting_structure": "a calculated one from the Alexandria database"}, "ground_state": {"method": "r²SCAN", "program": "dft", "energy_above_hull_meV_per_atom": 122, "magnetic_order": "ferromagnetic", "kind_of_order_is_decided_in_this_method": false}, "notes_on_the_results": {"notes": ["By Löwdin's projections, Al1's p orbital along the axis of Vzz holds 0.36 electrons, and the two across it 0.35 each on average; Al2's p orbital along the axis of Vzz holds 0.34 electrons, and the two across it 0.35 each on average. These counts move charge from anions to cations, so they compare only between sites with like neighbours, and to about 0.03 electron. In our tests an imbalance of under 0.2 electron followed the gradient poorly.", "At Mg, P1, P2, P3, O1, O2, O3, O4, O5, O6, O7, O8, O9, O10, O11 and O12, a coarser mesh of k-points may change the gradient by up to a quarter, or by 0.04 × 10²¹ V/m² where it is small.", "The remaining notes are on the crystal's structure and ground state.", "The magnetic order is undecided, since the lowest states are too close to rank with confidence.", "The ground state's Fermi level lies about 0.3 eV below a gap of about 5.9 eV, with 2 holes between them for every 36 atoms. The crystal's carriers and moments are those of holes in its anions' p bands. A functional without exact exchange spreads such holes too far, and so can a hybrid on the same symmetric structure. A real crystal would probably trap them, on single anions or in bonds between two, and not be a magnetic metal."]}, "run_times": {"this_property": ["r²SCAN single point with electric field gradients, 2 runs (36 atoms, spin-polarised): 2.3 min (80 k-points) and 3.3 min (128 k-points) on 16 vCPUs (AMD EPYC).", "r²SCAN single point (36 atoms, 128 k-points, spin-polarised): 3.4 min on 16 vCPUs (AMD EPYC).", "Together these used 2.4 vCPU-hours."]}}